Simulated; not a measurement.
{"formula": "Ag2SnSiTe4", "space_group": "Fmm2", "property": "band gap", "method": {"name": "HSE06, without phonons or spin–orbit coupling, but for the values that name the coupling", "program": "dft", "known_error": "In our tests on 80 compounds of Cu or Ag, HSE06 missed the measured gap by 0.35 eV on average, and was usually too narrow."}, "notes": ["HSE06's band edges were sought on its k-mesh, at points where the ground state's bands lie at or near their edges, and where its own levels pointed to a narrower gap. So a place that symmetry doesn't fix is usually taken from those bands, and is only rough.", "The change that spin–orbit coupling makes to the gap is from HSE06 made self-consistent with it.", "Coordinates of k are in the reciprocal axes of the conventional cell."], "values": {"band_gap_eV": 0.73, "gap_type": "indirect", "valence_top_at": "near k = (0, 0.5, 1)", "conduction_bottom_at": "zone-boundary point k = (1, 0, 0)", "least_direct_gap_eV": 0.88, "least_direct_gap_at": "zone-boundary point k = (1, 0, 0)", "band_gap_with_spin_orbit_eV": 0.69, "least_direct_gap_with_spin_orbit_eV": 0.81}, "structure": {"cell": {"a": 8.393, "b": 10.128, "c": 11.712}, "sites": [["Ag", "8b", 0.25, 0.25, 0], ["Sn", "4a", 0, 0, 0.2207], ["Si", "4a", 0, 0, 0.7647], ["Te", "8c", 0, 0.2112, 0.6557], ["Te", "8d", 0.2421, 0, 0.8972]], "relaxed_in": "r²SCAN+rVV10", "starting_structure": "a calculated one from the Alexandria database"}, "ground_state": {"method": "r²SCAN+rVV10", "program": "dft", "energy_above_hull_meV_per_atom": 71, "band_gap_eV": 0.47, "band_gap_with_spin_orbit_eV": 0.39, "magnetic_order": "none"}, "notes_on_the_results": {"notes": ["The coupling changes the ground state's gap, and its direct gaps on average, by so little that the bands are taken not to be inverted by it."]}, "run_times": {"this_property": ["HSE06 single point with band energies, 2 runs (8 atoms): 45 s (45 k-points, bands at 8 k-points) and 51 s (4×4×4 k-mesh, bands at 3 k-points) on 16 vCPUs (AMD EPYC).", "HSE06 single point, 2 runs (8 atoms): 56 s (45 k-points) and 62 s (4×4×4 k-mesh) on 16 vCPUs (AMD EPYC).", "HSE06+SOC single point with band energies (8 atoms, 45 k-points, bands at 3 k-points): 2.6 min on 32 vCPUs (AMD EPYC).", "Together these used 2.3 vCPU-hours."]}}